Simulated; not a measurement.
{"material": "amorphous C₈₀Si₂₀ at 3.013 g/cm³", "nominal_atomic_percent": {"C": 80.0, "Si": 20.0}, "how_its_cells_were_made": "Learned potentials (NEPs) cooled 6 melts of about 100 atoms (starting temperature 4400 to 4800 K) at 10 to 170 K/ps, at the stated density. Of several coolings of each, the amorphous one of lowest energy was annealed by the learned potential PET-MAD. The amorphous ones were 5 from NEP89. VASP, in r²SCAN+rVV10 without spin, then relaxed each glass's atoms at 0 K. Springs hindered gas molecules from forming while it was hot. The density is an input. So fast a quench leaves far more dangling bonds than a real film has, and the composition may really crystallise or unmix.", "remarks": ["Some of these results are doubtful; see the notes after them."], "cell": "Number 1 of 5. One cell's values scatter about the glass's.", "atoms_in_the_cell": {"C": 80, "Si": 20}, "structure": {"method": "A learned potential's quench, last relaxed in r²SCAN+rVV10 by our DFT code.", "cubic_cell_side_angstrom": 9.432, "positions_angstrom": {"C": [[7.98, 3.22, 2.31], [0.37, 3.66, 4.78], [3.26, 9.31, 7.25], [0.95, 4.37, 2.43], [2.07, 5.42, 2.21], [1.99, 0.09, 7.96], [4.29, 2.0, 6.99], [0.23, 9.04, 5.88], [7.56, 4.63, 8.81], [7.73, 7.84, 1.7], [3.53, 9.14, 2.83], [6.83, 3.68, 1.43], [8.14, 0.8, 9.08], [2.96, 5.12, 3.37], [5.47, 3.33, 8.94], [9.36, 1.02, 2.19], [8.11, 6.78, 5.72], [8.53, 8.08, 6.42], [7.06, 1.86, 5.74], [4.2, 5.74, 0.51], [3.18, 2.22, 5.83], [1.05, 6.3, 5.2], [1.41, 0.84, 2.7], [5.87, 8.17, 3.9], [7.74, 0.73, 7.77], [8.31, 0.98, 3.39], [7.29, 8.87, 7.02], [7.44, 5.89, 6.7], [6.86, 4.56, 6.35], [7.31, 4.24, 4.93], [5.95, 0.85, 1.78], [8.73, 4.64, 4.75], [6.74, 6.57, 7.73], [0.45, 3.98, 9.4], [7.76, 1.93, 6.96], [7.02, 3.36, 0.0], [2.44, 4.23, 7.15], [3.98, 5.94, 3.82], [4.71, 2.57, 0.67], [1.96, 2.82, 6.67], [0.84, 8.88, 7.26], [5.07, 6.33, 1.61], [0.48, 2.84, 6.02], [3.53, 6.69, 7.12], [9.03, 2.39, 1.49], [2.49, 0.21, 2.0], [5.09, 4.92, 8.95], [8.78, 5.08, 0.2], [5.12, 2.99, 7.45], [5.0, 5.2, 4.47], [9.14, 5.87, 5.16], [8.42, 6.83, 2.68], [3.55, 3.35, 4.93], [9.42, 2.8, 8.57], [1.27, 3.72, 3.75], [7.35, 2.25, 3.33], [4.49, 0.66, 7.56], [0.86, 3.31, 1.31], [4.92, 8.95, 4.86], [5.1, 0.32, 8.92], [7.14, 2.78, 4.7], [6.07, 1.96, 2.54], [6.42, 5.23, 4.11], [2.89, 1.15, 4.7], [5.55, 8.31, 8.89], [8.81, 3.07, 7.18], [7.93, 4.4, 7.35], [6.44, 5.67, 8.86], [5.16, 1.11, 0.6], [5.43, 3.11, 1.93], [6.53, 7.91, 7.84], [0.0, 7.85, 7.6], [8.35, 2.23, 0.06], [2.88, 5.03, 0.87], [3.84, 0.28, 4.09], [1.63, 1.19, 4.05], [4.69, 4.05, 5.21], [5.44, 4.05, 6.47], [0.84, 7.85, 0.8], [2.7, 3.86, 3.94]], "Si": [[8.65, 4.99, 2.18], [5.78, 4.85, 2.39], [5.93, 0.4, 6.12], [3.49, 8.09, 5.89], [4.49, 7.48, 2.88], [1.44, 7.99, 4.72], [0.26, 6.65, 8.95], [6.4, 7.12, 0.67], [7.2, 6.89, 4.14], [1.83, 4.97, 8.79], [6.96, 9.15, 2.76], [4.17, 4.99, 7.34], [0.02, 1.22, 4.99], [0.96, 7.1, 2.52], [2.33, 8.76, 0.33], [3.91, 7.34, 8.86], [8.88, 9.08, 0.9], [2.78, 3.0, 0.74], [1.71, 1.97, 8.31], [1.97, 5.87, 6.55]]}}, "density": {"method": "It's an input.", "g_per_cm3": 3.01}, "pressure": {"method": "The static pressure at that density, in r²SCAN+rVV10 by our DFT code.", "known_error": "It was within 1.5 GPa of VASP's in 19 films. It depends on the quench, and isn't a prediction of a deposited film's stress.", "gpa": 6.7}, "thermal_conductivity": {"method": "Calculated by the harmonic theory of Allen and Feldman, in r²SCAN+rVV10 without spin, by our plane-wave PAW DFT code. That relaxed the cell's atoms again at its volume, to 0.003 eV/Å, and found its force constants by perturbation theory, at 500 eV and the k-point (¼, ¼, ¼). They were interpolated to 4×4×4 wavevectors. The long-ranged forces of the Born charges are left out in this cell, where the filled and empty levels at that k-point, which may be a defect's, lie within 0.5 eV, and the levels there are smeared by 0.05 eV. A mode's diffusivity sums its couplings to the others by the heat flux, and we gave that sum's delta function a Gaussian's standard deviation of 2.4 meV, which is four spacings of the lower half of the modes. The modes have Bose–Einstein statistics, and the structure is frozen at every temperature. Anharmonicity, the long free paths of sound waves, any electrons' heat and a film's interfaces are left out.", "known_error": "It failed its check, and can read far too low. For 17 films of silicon nitride, silicon and carbon at room temperature, it gave a median 0.7 of the measured value, and 0.4 to 1.0 for eight in ten. It told them apart no better than one constant does. Hydrogenated silicon came out at a third of the measured value, and a bulk diamond-like carbon at under a tenth. Three carbon films read 0.8 to 1.5 at room temperature, and 0.4 to 0.9 at 100 K.", "cautions": ["Some of these results are doubtful; see the notes after them."], "at_300_k_w_per_m_k": 1.45, "along_x_y_and_z_at_300_k_w_per_m_k": [1.43, 1.44, 1.47], "by_temperature_w_per_m_k": {"100 K": 0.442, "150 K": 0.768, "200 K": 1.05, "250 K": 1.27, "300 K": 1.45, "400 K": 1.69, "500 K": 1.84, "600 K": 1.94}, "notes_on_the_results": {"cautions": ["In this cell, halving or doubling the Gaussian changes the value at 300 K by 12%.", "In this cell, halving or doubling the Gaussian changes the value at 100 K by 31%."]}}, "notes_on_the_results": {"remarks": ["1 of the 6 melts ended with crystallites or stacked layers, and is left out."]}, "run_times": ["r²SCAN+rVV10 relaxation, perturbation theory and Allen–Feldman sums in our DFT code (100 atoms): 332 s on 16 vCPUs (AMD EPYC)."]}